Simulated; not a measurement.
{"material": "amorphous Ge₃₀Te₄₀Se₃₀", "family": "infrared chalcogenide glasses", "design": {"base": "Se", "second": "Te", "second_percent": 40, "third": "Ge", "third_percent": 30, "fourth": null, "fourth_percent": 0}, "nominal_atomic_percent": {"Ge": 30.0, "Se": 30.0, "Te": 40.0}, "method": "One cell of this glass, which learned potentials quenched from the melt and DFT then relaxed. One cell's values scatter about the glass's. The melts were cooled under a load, which was chosen to bring six trial glasses near their measured densities. So fast a quench leaves more disorder than a real glass has, and the composition may really crystallise or unmix. VASP then calculated the cells in r²SCAN+rVV10 at one k-point, without spin. A cell counts as relaxed if no force is over 0.15 eV/Å. A learned potential proposes how the ions follow a strain or a field, and directions in which it slides are pinned. That can leave one cell's modulus a fifth too high. The moduli are Voigt's averages, an upper bound. Neighbours are counted within 0.4 Å of the sum of their covalent radii but not across four-membered rings, and their means are over the atoms. The mean bond length averages each kind of bond's median. The formation energy is from the elements' crystals and molecules, whose runs had their own cutoff and k-meshes, with no correction. The electrons' responses are plain r²SCAN's. The spectrum is of independent electrons on a finer mesh, with the empty bands raised by HSE06's shift. Tauc's line is fitted where α is 100,000 to 400,000 per cm. The index is at 1550 nm, from that spectrum alone. The index leaves out the defects' absorption, below the Tauc gap or under 0.25 eV in r²SCAN. A nearly gapless cell's index can be a fifth from the others'.", "check_against_measurements": {"summary": "Against measurements on chalcogenide films and glasses, this method's mean error, and its root-mean-square error in a change, were: density 3% low and 4% (32 cases, and 1 with no value); Young's modulus 14% low and 20% (32 cases); index 7% high and 11% (18 cases); dielectric constant κ 4% high and 24% (8 cases, and 2 with no value); Tauc gap 22% low and 29% (27 cases). Over amorphous materials of all sorts, they were 1% high and 2% for 50 bond lengths, and 1% high and 13% for 53 coordination numbers. Between like materials the Tauc gap did no better than predicting no change. There were too few cases to judge dielectric constant κ. No formation energy or thermal conductivity was compared.", "properties": {"density": {"bar": "met", "least_change_taken_as_resolved": "10%"}, "Young's modulus": {"bar": "missed, with an error in a change of 20%, against a bar of 13% and 44% for predicting no change", "least_change_taken_as_resolved": "22%"}, "refractive index": {"bar": "missed, with an error in a change of 11%, against a bar of 3.5% and 22% for predicting no change", "least_change_taken_as_resolved": "13%"}, "mean bond length": {"bar": "missed, with an error in a change of 2.7% among films, against a bar of 2% and 22% for predicting no change", "least_change_taken_as_resolved": "4%"}, "mean coordination number": {"bar": "missed, with an error in a change of 13% (15% among films), against a bar of 10% and 69% for predicting no change", "least_change_taken_as_resolved": "17%"}}, "failed": {"Tauc gap, between like materials": "an error in a change of 29%, against a bar of 9% and 24% for predicting no change"}}, "atoms_in_the_cell": {"Ge": 30, "Se": 30, "Te": 40}, "density_g_per_cm3": 4.874, "youngs_modulus_gpa": 20.048, "mean_coordination": 2.62, "mean_bond_length_angstrom": 2.539, "formation_energy_ev_per_atom": -0.049, "refractive_index": 3.567, "tauc_gap_ev": 0.631, "bulk_modulus_gpa": 14.26, "shear_modulus_gpa": 7.92, "hse06_gap_between_levels_at_gamma_ev": 0.78, "failures": ["It gave no response to a field. Its ε∞ was very uneven or far too large, as a level in the gap can make it, and is left out."], "structure_from_the_learned_potential": {"cubic_cell_side_angstrom": 14.799, "positions_angstrom": {"Ge": [[5.942, 0.274, 5.702], [8.898, 11.764, 0.422], [8.829, 4.844, 10.601], [5.959, 12.563, 9.307], [4.252, 14.061, 10.388], [6.854, 10.978, 1.717], [1.972, 8.898, 4.015], [9.501, 12.13, 11.36], [6.233, 3.314, 1.676], [4.558, 9.045, 9.248], [1.527, 5.577, 11.881], [8.491, 12.377, 6.624], [7.114, 8.335, 3.377], [2.143, 3.142, 0.35], [4.241, 6.282, 2.507], [1.234, 9.054, 10.645], [6.113, 6.467, 8.537], [12.746, 12.033, 1.469], [14.317, 4.576, 12.868], [13.014, 3.055, 6.156], [13.219, 11.982, 10.383], [9.404, 4.037, 14.184], [10.628, 10.006, 8.634], [3.983, 2.979, 4.5], [0.173, 6.748, 2.118], [9.966, 2.322, 8.23], [14.753, 6.567, 5.99], [11.656, 2.691, 11.314], [11.184, 0.02, 5.17], [5.098, 14.565, 2.305]], "Se": [[10.095, 9.855, 14.386], [6.314, 3.208, 4.06], [11.466, 1.079, 9.598], [4.8, 1.635, 0.802], [7.86, 5.176, 12.734], [8.395, 2.576, 1.011], [6.895, 10.612, 4.063], [12.161, 11.826, 8.249], [4.771, 6.985, 10.466], [11.222, 4.923, 10.589], [14.534, 8.945, 3.277], [6.784, 8.665, 1.038], [2.381, 9.871, 8.732], [0.785, 6.8, 10.01], [2.244, 7.16, 5.6], [10.522, 2.099, 13.291], [8.734, 10.024, 7.24], [9.954, 9.841, 10.915], [8.171, 2.74, 9.764], [5.659, 6.699, 4.345], [8.416, 6.698, 9.162], [2.625, 11.053, 4.719], [5.483, 8.323, 7.188], [3.218, 8.396, 1.996], [6.044, 4.291, 7.625], [5.555, 5.395, 0.685], [13.849, 9.843, 11.217], [5.934, 10.51, 10.508], [14.007, 2.754, 11.38], [14.454, 3.904, 0.295]], "Te": [[9.311, 5.123, 3.107], [4.702, 12.339, 0.911], [11.488, 1.174, 2.845], [5.393, 12.469, 6.702], [1.63, 12.045, 2.5], [11.703, 9.563, 1.527], [14.656, 12.418, 14.454], [2.381, 4.434, 3.001], [0.277, 13.76, 9.89], [2.56, 1.664, 12.346], [3.422, 4.01, 11.075], [0.172, 4.301, 7.33], [10.739, 12.295, 5.052], [2.227, 12.778, 11.608], [10.682, 13.632, 1.021], [3.34, 0.774, 8.494], [8.956, 0.948, 6.276], [14.043, 8.105, 14.692], [8.458, 13.502, 9.324], [3.438, 0.322, 4.345], [13.366, 3.218, 3.557], [13.039, 6.089, 3.987], [7.341, 14.213, 3.513], [12.547, 6.559, 12.789], [2.828, 9.448, 12.699], [2.166, 7.046, 13.921], [10.853, 4.334, 6.849], [13.341, 0.511, 6.563], [1.273, 0.941, 1.631], [2.654, 13.15, 7.411], [11.653, 7.659, 8.178], [5.149, 0.634, 12.396], [9.426, 7.581, 4.297], [7.616, 12.579, 13.101], [14.186, 0.337, 14.505], [13.914, 12.59, 3.705], [10.807, 5.732, 0.804], [3.594, 4.05, 6.89], [11.733, 13.155, 12.186], [14.046, 8.678, 7.304]]}}, "structure_relaxed_by_dft": {"cubic_cell_side_angstrom": 14.871, "positions_angstrom": {"Ge": [[5.986, 0.196, 5.907], [9.0, 11.792, 0.396], [8.932, 4.906, 10.575], [5.899, 12.574, 9.356], [4.199, 14.027, 10.492], [6.884, 11.133, 1.684], [2.034, 8.848, 3.835], [9.485, 12.144, 11.393], [6.351, 3.305, 1.643], [4.609, 9.026, 9.188], [1.627, 5.581, 12.079], [8.454, 12.423, 6.721], [6.966, 8.337, 3.157], [2.148, 3.071, 0.388], [4.154, 6.162, 2.369], [1.321, 9.06, 10.729], [6.278, 6.546, 8.343], [12.702, 12.128, 1.674], [14.42, 4.631, 13.022], [13.073, 3.262, 6.156], [13.269, 11.962, 10.611], [9.501, 4.052, 14.183], [10.715, 10.064, 8.709], [4.163, 3.011, 4.426], [0.141, 6.892, 2.046], [10.033, 2.381, 8.324], [14.857, 6.762, 6.074], [11.785, 2.774, 11.336], [11.215, 0.204, 5.235], [5.167, 14.668, 2.423]], "Se": [[10.214, 9.725, 0.043], [6.495, 3.368, 4.01], [11.543, 1.098, 9.668], [4.784, 1.654, 0.932], [8.045, 5.327, 12.723], [8.253, 2.431, 0.56], [6.959, 10.565, 4.012], [12.183, 11.951, 8.484], [4.875, 6.884, 10.24], [11.315, 4.96, 10.559], [14.771, 9.227, 2.987], [6.539, 8.856, 0.885], [2.383, 9.742, 8.698], [0.803, 6.794, 10.214], [2.266, 7.207, 5.532], [10.735, 2.163, 13.355], [8.926, 10.073, 7.176], [9.893, 9.846, 10.93], [8.238, 2.773, 9.867], [5.387, 6.892, 4.229], [8.569, 6.722, 9.054], [2.835, 10.881, 4.738], [5.612, 8.466, 7.091], [2.872, 8.046, 1.67], [6.283, 4.399, 7.35], [5.614, 5.335, 0.633], [13.986, 9.822, 11.33], [5.963, 10.486, 10.494], [14.144, 2.914, 11.356], [14.525, 3.727, 0.3]], "Te": [[9.502, 4.965, 3.158], [4.605, 12.493, 1.102], [11.58, 1.276, 2.901], [5.382, 12.463, 6.722], [1.77, 12.438, 2.97], [11.431, 9.89, 2.248], [14.449, 12.407, 14.511], [2.329, 4.356, 3.042], [0.202, 13.796, 10.164], [2.474, 1.544, 12.447], [2.999, 3.741, 10.826], [0.158, 4.481, 7.398], [10.747, 12.526, 5.367], [2.207, 12.694, 11.69], [10.622, 13.742, 1.362], [3.267, 0.645, 8.579], [8.959, 1.11, 6.338], [14.095, 8.103, 14.724], [8.375, 13.553, 9.352], [3.493, 0.371, 4.442], [13.328, 3.635, 3.592], [13.013, 6.384, 4.269], [7.378, 14.26, 3.68], [12.616, 6.521, 13.005], [2.755, 9.466, 12.866], [3.419, 6.853, 13.441], [10.841, 4.43, 6.919], [13.412, 0.722, 6.575], [1.257, 0.831, 1.653], [2.6, 13.117, 7.412], [11.789, 7.755, 8.156], [5.062, 0.563, 12.519], [9.243, 7.515, 4.089], [7.562, 12.382, 13.114], [14.261, 0.276, 14.534], [14.022, 13.118, 3.734], [10.938, 5.619, 0.82], [3.788, 4.036, 6.829], [11.702, 12.99, 12.462], [14.174, 8.901, 7.374]]}}, "run_times": ["melt and quench on a learned NEP in LAMMPS, and an anneal on PET-MAD-S 1.6, 6 runs (100 atoms): 1,222 to 1,265 s each on 4 vCPUs (AMD EPYC).", "r²SCAN+rVV10 relaxation in VASP, 6 runs (100 atoms): 948 to 2,536 s each on 16 vCPUs (AMD EPYC, Intel Xeon).", "r²SCAN response to a field in VASP, 4 runs (100 atoms): 1,369 to 3,561 s each on 16 vCPUs (AMD EPYC, Intel Xeon).", "r²SCAN+rVV10 force constants in VASP, 4 runs (100 atoms): 706 to 1,015 s each on 16 vCPUs (AMD EPYC, Intel Xeon).", "r²SCAN+rVV10 elastic constants in VASP, 6 runs (100 atoms): 1,085 to 1,505 s each on 16 vCPUs (AMD EPYC, Intel Xeon).", "HSE06 levels in VASP, 4 runs (100 atoms): 169 to 285 s each on 16 vCPUs (AMD EPYC, Intel Xeon).", "r²SCAN optical spectrum in VASP, 4 runs (100 atoms): 532 to 1,092 s each on 16 vCPUs (AMD EPYC, Intel Xeon)."]}